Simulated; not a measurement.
{"formula": "Ba2SnSbP", "space_group": "P2_1/m", "property": "Seebeck coefficient against doping and temperature", "of": {"carriers": "electrons"}, "method": {"name": "Boltzmann equation at a constant relaxation time, on r²SCAN's bands with spin–orbit coupling and without rVV10", "program": "The DFT code and BoltzTraP2 26.3.1", "known_error": "In our tests on six undoped semimetals at 300 K, it had the wrong sign in four, and missed the measured coefficients by 9 to 177 μV/K. In later tests with the DFT code on ScAs and WSi₂, whose bands overlap by over 1 eV, it had the right signs, and missed their small coefficients by up to 7 μV/K. In our tests on 18 doped crystals with gaps under 1 eV in r²SCAN, it missed 76 measured coefficients by 24 μV/K in the median, and nine in ten by under 100. Our checks add no k-points between the lines that a note describes, so a value can occasionally be off by several times what they show, above all where many bands cross near an edge, as in a supercell."}, "notes": ["The undoped values hang on the gap, and the coefficient above all on the assumption that electrons and holes have the same relaxation time.", "Each mass is that of one parabolic band with as many electrons and the same conductivity or Seebeck coefficient. Those are of the electrons alone, and count the undoped crystal's own among them.", "The values without an axis are for grains of all orientations side by side. In so low a symmetry the axes are the conductivity's principal ones, which are found anew at each doping and temperature.", "While one sign of carrier conducts, the coefficient depends on how the relaxation time changes with energy, and not on its length. The second set of values has scattering in proportion to the density of states, which in doped crystals missed measurements by more, nearly always falling short, and sometimes had the wrong sign.", "Doping only moves the Fermi level in the static crystal's bands, which is crude at 10²¹ per cm³. Phonon drag and polarons are left out, and whether the crystal can be so doped or so heated isn't calculated."], "caution": "Some of these results are doubtful; see the notes after them.", "structure": {"cell": {"a": 7.829, "b": 4.581, "c": 10.985, "beta": 108.64}, "sites": [["Ba", "2e", 0.2207, 0.25, 0.388], ["Ba", "2e", 0.2229, 0.25, 0.9827], ["Sn", "2e", 0.4982, 0.25, 0.7966], ["Sb", "2e", 0.6952, 0.25, 0.3485], ["P", "2e", 0.8293, 0.25, 0.8177]], "relaxed_in": "r²SCAN+rVV10", "starting_structure": "a calculated one from the Alexandria database"}, "values": {"net_doping_per_cm3": [1e+18, 1e+19, 1e+20, 1e+21], "seebeck_coefficient_microvolt_per_K": {"300 K": [-136, -151, -49, null], "600 K": [-90, -119, -97, null], "900 K": [-88, -102, -131, null]}, "seebeck_coefficient_with_scattering_by_density_of_states_microvolt_per_K": {"300 K": [-192, -114, -18, null], "600 K": [-136, -125, -41, null], "900 K": [-110, -107, -61, null]}, "seebeck_coefficient_by_axis_microvolt_per_K": {"best conducting": {"300 K": [-170, -155, -52, null], "600 K": [-130, -147, -104, null], "900 K": [-128, -138, -144, null]}, "second": {"300 K": [-54, -146, -41, null], "600 K": [33, -43, -77, null], "900 K": [43, 17, -94, null]}, "third": {"300 K": [-110, -136, -42, null], "600 K": [-119, -99, -78, null], "900 K": [-117, -112, -97, null]}}, "conductivity_over_relaxation_time_1e18_per_ohm_m_s": {"300 K": [0.41, 1.2, 9.5, null], "600 K": [2.0, 2.3, 9.2, null], "900 K": [4.2, 4.5, 9.1, null]}, "conductivity_over_relaxation_time_by_axis_1e18_per_ohm_m_s": {"best conducting": {"300 K": [0.79, 2.4, 20, null], "600 K": [3.9, 4.7, 20, null], "900 K": [8.5, 9.1, 20, null]}, "second": {"300 K": [0.27, 0.73, 5.2, null], "600 K": [1.4, 1.5, 4.7, null], "900 K": [2.9, 2.9, 4.5, null]}, "third": {"300 K": [0.16, 0.39, 2.9, null], "600 K": [0.7, 0.83, 2.7, null], "900 K": [1.3, 1.4, 2.5, null]}}, "undoped_seebeck_coefficient_microvolt_per_K": {"300 K": -107, "600 K": -86, "900 K": -86}, "undoped_seebeck_coefficient_with_scattering_by_density_of_states_microvolt_per_K": {"300 K": -202, "600 K": -137, "900 K": -110}, "undoped_seebeck_coefficient_by_axis_microvolt_per_K": {"best conducting": {"300 K": -150, "600 K": -127, "900 K": -127}, "second": {"300 K": 24, "600 K": 42, "900 K": 46}, "third": {"300 K": -132, "600 K": -121, "900 K": -118}}, "undoped_conductivity_over_relaxation_time_1e18_per_ohm_m_s": {"300 K": 0.36, "600 K": 2.0, "900 K": 4.2}, "undoped_conductivity_over_relaxation_time_by_axis_1e18_per_ohm_m_s": {"best conducting": {"300 K": 0.69, "600 K": 3.8, "900 K": 8.4}, "second": {"300 K": 0.26, "600 K": 1.4, "900 K": 2.9}, "third": {"300 K": 0.14, "600 K": 0.69, "900 K": 1.3}}, "undoped_carriers_of_each_sign_per_cm3": {"300 K": 2.5e+18, "600 K": 1.5e+19, "900 K": 3.5e+19}, "fermi_level_above_the_conduction_band_bottom_eV": {"300 K": [0.0, 0.04, 0.22, null], "600 K": [0.03, 0.05, 0.21, null], "900 K": [0.05, 0.06, 0.18, null]}, "conductivity_mass_in_electron_masses": {"300 K": [0.24, 0.25, 0.3, null], "600 K": [0.27, 0.27, 0.31, null], "900 K": [0.31, 0.31, 0.34, null]}, "seebeck_mass_in_electron_masses": {"300 K": [0.31, 0.31, 0.36, null], "600 K": [0.33, 0.34, 0.38, null], "900 K": [0.38, 0.39, 0.43, null]}, "highest_power_factor_over_relaxation_time_1e10_W_per_m_K2_s": {"300 K": 4.3, "600 K": 16, "900 K": 30}, "doping_at_that_power_factor_per_cm3": {"300 K": 5e+20, "600 K": 6e+20, "900 K": 7e+20}, "seebeck_coefficient_at_that_power_factor_microvolt_per_K": {"300 K": -35, "600 K": -64, "900 K": -85}, "with_a_coefficient_of_at_least_100_microvolt_per_K": {"highest_power_factor_over_relaxation_time_1e10_W_per_m_K2_s": {"300 K": 2.9, "600 K": 8.5, "900 K": 24}, "doping_at_that_power_factor_per_cm3": {"300 K": 2e+19, "600 K": 9e+19, "900 K": 4e+20}, "seebeck_coefficient_at_that_power_factor_microvolt_per_K": {"300 K": -115, "600 K": -101, "900 K": -101}}, "gap_of_these_bands_eV": 0.09}, "ground_state": {"method": "r²SCAN+rVV10", "program": "dft", "energy_above_hull_meV_per_atom": 45, "magnetic_order": "none"}, "notes_on_the_results": {"notes": ["The undoped crystal's own electrons and holes change the coefficient by 10 μV/K or more up to 10¹⁸ per cm³ at 300 K, up to 10¹⁹ at 600 K and up to 10²⁰ at 900 K, and the second set's often at heavier doping and lower temperature too. Those values hang on the gap, and on giving electrons and holes the same relaxation time. r²SCAN usually makes a gap too narrow. HSE06 gives these bands a gap of 0.23 eV.", "The bands have a gap of 0.09 eV, against a gap of 0.11 eV without spin–orbit coupling. A narrow gap or an overlap can change much with the method, and these results with it.", "Within 0.3 eV of their bottom, the conduction bands have minima at the zone-boundary point k = (0.5, 0, −0.5) (one valley). Here k is in the reciprocal axes of the conventional cell. Valleys with a barrier of under 15 meV between them count as one. Where two bands cross, the interpolation can make the crossing look like a valley.", "The sums count the calculated bands' states within 1.2 eV of the band edges, with BoltzTraP2's limit on the Fermi function's argument (fd._FD_XMAX) set to 60. For the second set, our script finds the mean squared velocity at each energy in bins of 0.005 meV, on up to eight randomly shifted k-meshes.", "BoltzTraP2 interpolated the bands from 677 k-points that symmetry leaves distinct, and misses further points near the edges by about 1 meV. The crystal's lattice planes lie up to 10.4 Å apart, so each k-point near a band edge was put on a line of 12 across the zone, at right angles to those planes. As a check, the sums were repeated with lines of half as many, and with a Fourier series that is smoother from one line to the next, and on a coarser mesh of the interpolated bands, each time with other random shifts. That changes the given tables of Seebeck coefficients and conductivities by 1% or less, with a coefficient's size taken as at least 86 μV/K and at most 500.", "A null Seebeck coefficient at one doping is where the Fermi level would lie over 0.5 eV beyond the gap, which wasn't calculated.", "The highest power factor is sought among the dopings of 10¹⁷ to 10²¹ per cm³ that give the coefficient the carriers' own sign, and leave the Fermi level within 0.5 eV of the gap. At 300, 600 and 900 K it is still rising at one of those limits. At 300, 600 and 900 K its coefficient is under 100 μV/K in size, so the carriers' own conduction of heat would leave a poor thermoelectric.", "The remaining notes are on the crystal's structure and ground state.", "In r²SCAN+rVV10, a gap as narrow as this crystal's is often half the real one, or less."]}, "run_times": {"this_property": ["r²SCAN single point, 2 runs (10 atoms): 9 s (30 k-points) and 17 s (96 k-points) on 4 vCPUs (AMD EPYC).", "r²SCAN single point with band energies (10 atoms, 60 k-points, bands at 113 k-points): 13 s on 16 vCPUs (AMD EPYC).", "r²SCAN single point with band energies, 2 runs (10 atoms, 60 k-points): 20 s (bands at 26 k-points) and 21 s (bands at 31 k-points) on 4 vCPUs (AMD EPYC).", "r²SCAN+SOC single point with band energies, 4 runs (10 atoms, 48 k-points): from 15 s (bands at 29 k-points) to 59 s (bands at 213 k-points) on 16 vCPUs (AMD EPYC), summing to 2.3 min.", "r²SCAN+SOC single point with band energies, 2 runs (10 atoms, 48 k-points, bands at 170 k-points): 81 s to 2.1 min each on 16 vCPUs (Intel Xeon).", "BoltzTraP2, band interpolation and Boltzmann transport, 4 runs (10 atoms, 6 bands): from 13 s to 26 s (both of those: 677 irreducible k-points) on 4 vCPUs (AMD EPYC), summing to 83 s.", "BoltzTraP2, band interpolation and search for valleys (10 atoms, 6 bands, 343 irreducible k-points): 9 s on 4 vCPUs (AMD EPYC).", "Together these used 1.8 vCPU-hours."]}}